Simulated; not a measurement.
{"formula": "ZnFe2O4", "space_group": "Fd-3m", "property": "relaxed structure and ground state", "method": {"name": "PBEsol", "program": "VASP 6.6.1", "in_general": "The crystal is relaxed with density functional theory in VASP, a plane-wave PAW code, using PBEsol, a GGA functional, with spin. DFT starts from a learned potential's guess (PET-MAD or PET-OMat) where that lies near the starting structure, and from the starting structure too where the guess goes far. A few collinear magnetic orders are tried wherever a moment survives, and the relaxation keeps the starting symmetry unless such an order lowers it. All this is at 0 K, for perfectly ordered crystals, without zero-point energy, spin–orbit coupling, a Hubbard U or long-range dispersion forces. VASP gives the energies, forces and stresses, and our own optimiser moves the atoms and the cell, with the stress corrected for the finite cutoff.", "caveats": ["The ground state's runs didn't search the filling of the open d or f shell, so a state of lower energy, perhaps with a gap, may have been missed."]}, "structure": {"origin_choice": 2, "cell": {"a": 8.071}, "sites": [["Zn", "8a", 0.125, 0.125, 0.125], ["Fe", "16d", 0.5, 0.5, 0.5], ["O", "32e", 0.2632, 0.2632, 0.2632]], "relaxed_in": "PBEsol", "starting_structure": "a measured one from the Crystallography Open Database", "before_relaxation": {"space_group": "Fd-3m", "origin_choice": 2, "cell": {"a": 8.441}, "sites": [["Zn", "8a", 0.125, 0.125, 0.125], ["Fe", "16d", 0.5, 0.5, 0.5], ["O", "32e", 0.2605, 0.2605, 0.2605]]}}, "values": {"volume_Å3_per_atom": 9.39, "density_g_per_cm3": 6.09, "formation_energy_eV_per_atom": -1.342, "band_gap_eV": 0.0, "magnetic_order": "ferromagnetic", "net_spin_moment_μB_per_formula_unit": 2.0, "largest_atomic_spin_moment_μB": 0.89}, "measured": ["Measured at an unlisted temperature: a = 8.441 Å (Levy et al., Physics and Chemistry of Minerals, 2000; COD 9006893). The relaxed volume is 12.6% smaller. In the measured cell, the relaxed fractional coordinates put every atom within 0.04 Å of its measured place."], "notes_on_the_results": {"notes": ["Relaxed ZnFe₂O₄: space group Fd-3m, 14 atoms in the primitive cell, 9.39 Å³ per atom, 6.09 g/cm³", "Neighbours: Zn has 4 O at 1.93 Å [ZnO₄ tetrahedron]. Fe has 6 O at 1.92 Å [FeO₆ octahedron, angles 83 to 97°]. O has 3 Fe at 1.92 Å and 1 Zn at 1.93 Å. The shortest Fe–Fe distance is 2.85 Å, Zn–Fe 3.35 Å and Zn–Zn 3.49 Å.", "Formation energy: −1.342 eV per atom, from hcp Zn (space group P6_3/mmc), hcp Fe (space group P6_3/mmc, antiferromagnetic in PBEsol, unlike the real metal; PBEsol puts this form 36 meV per atom lower than bcc Fe) and O₂ molecules.", "Magnetism: ferromagnetic, with a net moment of 2.00 μB per formula unit (μ₀M = 0.355 T). The moments within atomic spheres, whose radii are about 0.4 of each atom's shortest bond and so grow with it, are Fe 0.89 μB.", "This is the lowest state found from 20 collinear starts. On one structure close to the final one, rougher runs with fewer k-points give the states these energies in meV per Fe, by the share of Fe–Fe pairs that are opposed: parallel, 0; 1/4 at 2.85 Å and half at 4.94 Å, +19.8; 1/3 at 2.85 Å and 2/3 at 4.94 Å, +29; 2/3 at 2.85 Å and 2/3 at 4.94 Å, +52. With each relaxed and with the full k-points, the best other state lies 7.0 meV per Fe higher. The list leaves out further states, from +60 up.", "The Fe ions lie on a symmetry axis with their d level partly filled, and no run started from a Jahn–Teller distortion that alternates from ion to ion. So PBEsol could have missed a gap that needs such a distortion, or an order of the orbitals or charges.", "One state with high spins, which needn't be the lowest such, was run with the full k-points, and lies 63 meV per atom higher, with 10.45 Å³ per atom and moments of up to 3.48 μB within atomic spheres.", "Band gap (PBEsol): none, so it is a metal. The density of states at the Fermi level, averaged over about 0.1 eV, is 0.84 per eV per atom. Its spin polarisation is 100%, in favour of the minority spin. It is a half-metal: the majority spin has a gap of 0.92 eV, with the Fermi level 0.68 eV above the gap's lower edge."]}, "run_times": {"this_calculation": ["VASP, PBEsol single point, 27 runs (14 atoms): from 33 s (4×4×4 k-mesh, spin-polarised, light settings) to 20 min (5×5×5 k-mesh, spin-polarised, light settings) on 16 vCPUs, summing to 60 min.", "VASP, PBEsol single point, 7 runs (28 atoms, spin-polarised): from 98 s to 33 min (both of those: 64 k-points, light settings) on 32 vCPUs, summing to 69 min.", "The learned potential PET-OMat, finite-difference Hessian to precondition DFT's relaxation, 7 runs: from 9 s (14 atoms) to 20 s (28 atoms) on 4 vCPUs (AMD EPYC), summing to 92 s.", "VASP, PBEsol relaxation, 5 runs (14 atoms): from 2.2 min (5×5×5 k-mesh, 5 steps) to 8.9 min (144 k-points, spin-polarised, 4 steps) on 16 vCPUs (AMD EPYC), summing to 30 min.", "VASP, PBEsol relaxation, 2 runs (28 atoms, spin-polarised): 11 min (64 k-points, 4 steps) and 17 min (108 k-points, 6 steps) on 32 vCPUs.", "VASP, PBEsol single point with band energies (14 atoms, 7×7×7 k-mesh, bands at 64 k-points, spin-polarised): 3.8 min on 16 vCPUs (AMD EPYC).", "Together these used 77 vCPU-hours."]}}